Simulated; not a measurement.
{"formula": "GdGa3(BO3)4", "space_group": "R32", "property": "Bader charges", "method": {"name": "r²SCAN, with Bader's analysis of the density", "program": "our DFT code", "known_error": "In our tests on over 100 crystals, our DFT code's and VASP's mean charges of an element differed by 0.01 e in the median, and by about 0.3 e at most, in perchlorates, where our DFT code's match a calculation with all the electrons."}, "notes": ["A Bader charge is not an oxidation state: in a salt it's usually smaller, and in an alloy it also counts how the atoms share the space.", "Our own script averages the atoms' charges, and gives any maximum of the density on a bond between two like atoms of a non-metal or metalloid to those atoms.", "The remaining notes are on the crystal's structure and ground state.", "The gap in r²SCAN is typically 20 to 30% too narrow, by our tests.", "r²SCAN can choose the wrong magnetic order, or give one to a crystal that really has none."], "caution": "The crystal's structure or ground state is in some doubt; see the notes after the results.", "structure": {"cell": {"a": 9.471, "c": 7.46}, "sites": [["Gd", "3a", 0, 0, 0], ["Ga", "9d", 0.5516, 0, 0], ["B", "3b", 0, 0, 0.5], ["B", "9e", 0.4458, 0, 0.5], ["O", "9e", 0.5913, 0, 0.5], ["O", "9e", 0.8543, 0, 0.5], ["O", "18f", 0.0276, 0.2137, 0.185]], "relaxed_in": "r²SCAN", "starting_structure": "a calculated one from the Materials Project"}, "values": {"mean_charges_e": {"Gd": 2.26, "Ga": 2.09, "B": 2.43, "O": -1.52}, "mean_basin_volumes_Å3": {"Gd": 14.4, "Ga": 6.9, "B": 1.4, "O": 12.7}}, "ground_state": {"method": "r²SCAN", "program": "our DFT code", "energy_above_hull_meV_per_atom": 0, "magnetic_order": "ferromagnetic", "kind_of_order_is_decided_in_this_method": false}, "notes_on_the_results": {"notes": ["The remaining notes are on the crystal's structure and ground state.", "The magnetic order is undecided, since the lowest states are too close to rank with confidence."]}, "run_times": {"this_property": ["Our DFT code, r²SCAN single point with Bader charges (20 atoms, 256 k-points, spin-polarised): 59 s on 16 vCPUs (Intel Xeon)."]}}